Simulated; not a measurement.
{"series": "Wet etching by water, with 6 further water molecules: Si(SiH₃)–SiH₃, with OH or F on the centre", "what_changes": "the number of F groups on the centre", "about": "These values are gathered from the members' own records, and the series may have further members that aren't given here. A pair of members is compared in the methods that have both. The methods disagree on it if two put it in opposite orders, each by more than any stated margin, and it's otherwise too close to tell if one is within that margin. Signs are counted likewise. A percentage is null where the mean size is within the margin. Agreement between methods doesn't show that they're right.", "quantities": [{"quantity": "the free-energy barrier at 25 °C, in kJ/mol, as the largest rise from the separate reactants, their complex or an intermediate", "methods_and_checks": ["Each cluster is a free molecule, whose name gives the bond that breaks after a dash, or as atoms 1 and 2 of its SMILES, and one step's rate isn't a film's etch rate. The functionals' values are def2-TZVPD single points by PySCF 2.15.1, in SMD water unless another continuum is named, on B3LYP-D4's structures, which a learned potential proposed, and with B3LYP-D4's vibrations. Any CCSD(T) is Psi4 1.11's DLPNO, with MP2's correction to the basis limit and ωB97M-V's solvation. The separate reactants are the cluster alone, and the etchant with its waters, each at 1 mol/L but for water, which is pure. Every method's barrier is along the path whose top is the lowest found by ωB97M-V, though it may start from a minimum beside that path, and every method's highest free energy is on that same path, which needn't be the lowest by the other methods. These calculations missed their check against measurements. ωB97M-V's barriers are 13 kJ/mol (17%) off on average for molecules in water, and order 49 of 53 clearly different pairs rightly, but its differences are about as far off as the measured ones are large. Against films' etch rates it's 27 kJ/mol (30%) off for Si, Ge and their compounds, and 44 (54%) too low for metals' oxides. It orders only 24 of 35 clear pairs of films rightly, and wrongly makes nitride faster than silica in dilute HF, and Ge slower than Si in H₂O₂."], "members": [{"member": "Si(SiH₃)(OH)₂–SiH₃", "note": "Associative.", "ωB97M-V": 83.0, "PBE0-D3(BJ)": 75.6, "r²SCAN-D4": 71.9, "LC-ωPBE-D3(BJ)": 92.6, "ωB97M-V in C-PCM": 86.6}, {"member": "Si(SiH₃)F₂–SiH₃", "note": "Associative.", "ωB97M-V": 66.1, "PBE0-D3(BJ)": 61.8, "r²SCAN-D4": 59.8, "LC-ωPBE-D3(BJ)": 76.4, "ωB97M-V in C-PCM": 78.9}], "agreement": {"margin": 4.0, "all methods": {"on_each_member's_sign": {"agree": 2, "disagree": 0}, "on_each_pair's_order": {"agree": 1, "disagree": 0}}, "PBE0-D3(BJ) against ωB97M-V": {"on_each_member's_sign": {"agree": 2, "disagree": 0}, "on_each_pair's_order": {"agree": 1, "disagree": 0}, "mean_difference": -5.85, "mean_absolute_difference_as_percent_of_the_mean_size": 7.8, "mean_absolute_difference_in_changes_between_members_as_percent_of_their_mean_size": 18.3}, "r²SCAN-D4 against ωB97M-V": {"on_each_member's_sign": {"agree": 2, "disagree": 0}, "on_each_pair's_order": {"agree": 1, "disagree": 0}, "mean_difference": -8.7, "mean_absolute_difference_as_percent_of_the_mean_size": 11.7, "mean_absolute_difference_in_changes_between_members_as_percent_of_their_mean_size": 28.4}, "LC-ωPBE-D3(BJ) against ωB97M-V": {"on_each_member's_sign": {"agree": 2, "disagree": 0}, "on_each_pair's_order": {"agree": 1, "disagree": 0}, "mean_difference": 9.95, "mean_absolute_difference_as_percent_of_the_mean_size": 13.3, "mean_absolute_difference_in_changes_between_members_as_percent_of_their_mean_size": 4.1}, "ωB97M-V in C-PCM against ωB97M-V": {"on_each_member's_sign": {"agree": 2, "disagree": 0}, "on_each_pair's_order": {"agree": 1, "disagree": 0}, "mean_difference": 8.2, "mean_absolute_difference_as_percent_of_the_mean_size": 11.0, "mean_absolute_difference_in_changes_between_members_as_percent_of_their_mean_size": 54.4}}}, {"quantity": "the path's highest free energy above the separate reactants at 25 °C, in kJ/mol", "methods_and_checks": ["Each cluster is a free molecule, whose name gives the bond that breaks after a dash, or as atoms 1 and 2 of its SMILES, and one step's rate isn't a film's etch rate. The functionals' values are def2-TZVPD single points by PySCF 2.15.1, in SMD water unless another continuum is named, on B3LYP-D4's structures, which a learned potential proposed, and with B3LYP-D4's vibrations. Any CCSD(T) is Psi4 1.11's DLPNO, with MP2's correction to the basis limit and ωB97M-V's solvation. The separate reactants are the cluster alone, and the etchant with its waters, each at 1 mol/L but for water, which is pure. Every method's barrier is along the path whose top is the lowest found by ωB97M-V, though it may start from a minimum beside that path, and every method's highest free energy is on that same path, which needn't be the lowest by the other methods. These calculations missed their check against measurements. ωB97M-V's barriers are 13 kJ/mol (17%) off on average for molecules in water, and order 49 of 53 clearly different pairs rightly, but its differences are about as far off as the measured ones are large. Against films' etch rates it's 27 kJ/mol (30%) off for Si, Ge and their compounds, and 44 (54%) too low for metals' oxides. It orders only 24 of 35 clear pairs of films rightly, and wrongly makes nitride faster than silica in dilute HF, and Ge slower than Si in H₂O₂."], "members": [{"member": "Si(SiH₃)(OH)₂–SiH₃", "ωB97M-V": 83.0, "PBE0-D3(BJ)": 75.6, "r²SCAN-D4": 71.9, "LC-ωPBE-D3(BJ)": 92.6, "ωB97M-V in C-PCM": 86.6}, {"member": "Si(SiH₃)F₂–SiH₃", "ωB97M-V": 66.1, "PBE0-D3(BJ)": 61.8, "r²SCAN-D4": 59.8, "LC-ωPBE-D3(BJ)": 76.4, "ωB97M-V in C-PCM": 78.9}], "agreement": {"margin": 4.0, "all methods": {"on_each_member's_sign": {"agree": 2, "disagree": 0}, "on_each_pair's_order": {"agree": 1, "disagree": 0}}, "PBE0-D3(BJ) against ωB97M-V": {"on_each_member's_sign": {"agree": 2, "disagree": 0}, "on_each_pair's_order": {"agree": 1, "disagree": 0}, "mean_difference": -5.85, "mean_absolute_difference_as_percent_of_the_mean_size": 7.8, "mean_absolute_difference_in_changes_between_members_as_percent_of_their_mean_size": 18.3}, "r²SCAN-D4 against ωB97M-V": {"on_each_member's_sign": {"agree": 2, "disagree": 0}, "on_each_pair's_order": {"agree": 1, "disagree": 0}, "mean_difference": -8.7, "mean_absolute_difference_as_percent_of_the_mean_size": 11.7, "mean_absolute_difference_in_changes_between_members_as_percent_of_their_mean_size": 28.4}, "LC-ωPBE-D3(BJ) against ωB97M-V": {"on_each_member's_sign": {"agree": 2, "disagree": 0}, "on_each_pair's_order": {"agree": 1, "disagree": 0}, "mean_difference": 9.95, "mean_absolute_difference_as_percent_of_the_mean_size": 13.3, "mean_absolute_difference_in_changes_between_members_as_percent_of_their_mean_size": 4.1}, "ωB97M-V in C-PCM against ωB97M-V": {"on_each_member's_sign": {"agree": 2, "disagree": 0}, "on_each_pair's_order": {"agree": 1, "disagree": 0}, "mean_difference": 8.2, "mean_absolute_difference_as_percent_of_the_mean_size": 11.0, "mean_absolute_difference_in_changes_between_members_as_percent_of_their_mean_size": 54.4}}}, {"quantity": "the free energy of the whole reaction with the neutral reagent, between separate molecules with no explicit water at 25 °C, in kJ/mol", "methods_and_checks": ["Each cluster is a free molecule, whose name gives the bond that breaks after a dash, or as atoms 1 and 2 of its SMILES, and one step's rate isn't a film's etch rate. The functionals' values are def2-TZVPD single points by PySCF 2.15.1, in SMD water unless another continuum is named, on B3LYP-D4's structures, which a learned potential proposed, and with B3LYP-D4's vibrations. Any CCSD(T) is Psi4 1.11's DLPNO, with MP2's correction to the basis limit and ωB97M-V's solvation. The separate reactants are the cluster alone, and the etchant with its waters, each at 1 mol/L but for water, which is pure.", "Against eight measured equilibria, ωB97M-V's net reactions are 28 kJ/mol (109%) too favourable for the four in which HF replaces a borate's OH, and 6 (47%) off on average for the rest."], "members": [{"member": "Si(SiH₃)(OH)₂–SiH₃", "ωB97M-V": -127.6, "PBE0-D3(BJ)": -106.6, "r²SCAN-D4": -122.2, "LC-ωPBE-D3(BJ)": -113.1, "CCSD(T)": -122.5, "ωB97M-V in C-PCM": -131.7}, {"member": "Si(SiH₃)F₂–SiH₃", "ωB97M-V": -133.8, "PBE0-D3(BJ)": -112.8, "r²SCAN-D4": -127.5, "LC-ωPBE-D3(BJ)": -120.1, "CCSD(T)": -129.5, "ωB97M-V in C-PCM": -138.4}], "agreement": {"margin": 4.0, "all methods": {"on_each_member's_sign": {"agree": 2, "disagree": 0}, "on_each_pair's_order": {"agree": 1, "disagree": 0}}, "PBE0-D3(BJ) against ωB97M-V": {"on_each_member's_sign": {"agree": 2, "disagree": 0}, "on_each_pair's_order": {"agree": 1, "disagree": 0}, "mean_difference": 21.0, "mean_absolute_difference_as_percent_of_the_mean_size": 16.1, "mean_absolute_difference_in_changes_between_members_as_percent_of_their_mean_size": 0.0}, "r²SCAN-D4 against ωB97M-V": {"on_each_member's_sign": {"agree": 2, "disagree": 0}, "on_each_pair's_order": {"agree": 1, "disagree": 0}, "mean_difference": 5.85, "mean_absolute_difference_as_percent_of_the_mean_size": 4.5, "mean_absolute_difference_in_changes_between_members_as_percent_of_their_mean_size": 14.5}, "LC-ωPBE-D3(BJ) against ωB97M-V": {"on_each_member's_sign": {"agree": 2, "disagree": 0}, "on_each_pair's_order": {"agree": 1, "disagree": 0}, "mean_difference": 14.1, "mean_absolute_difference_as_percent_of_the_mean_size": 10.8, "mean_absolute_difference_in_changes_between_members_as_percent_of_their_mean_size": 12.9}, "CCSD(T) against ωB97M-V": {"on_each_member's_sign": {"agree": 2, "disagree": 0}, "on_each_pair's_order": {"agree": 1, "disagree": 0}, "mean_difference": 4.7, "mean_absolute_difference_as_percent_of_the_mean_size": 3.6, "mean_absolute_difference_in_changes_between_members_as_percent_of_their_mean_size": 12.9}, "ωB97M-V in C-PCM against ωB97M-V": {"on_each_member's_sign": {"agree": 2, "disagree": 0}, "on_each_pair's_order": {"agree": 1, "disagree": 0}, "mean_difference": -4.35, "mean_absolute_difference_as_percent_of_the_mean_size": 3.3, "mean_absolute_difference_in_changes_between_members_as_percent_of_their_mean_size": 8.1}}}]}